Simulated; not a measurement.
{"material": "amorphous SiO₂/largely crystalline HfO₂ with an oxide layer of 50% Mg and 50% Nb", "family": "dipole layers between amorphous silica and largely crystalline hafnia", "design": {"dopant": "Nb", "codopant": "Mg", "share": 50}, "added_cations_1e14_per_cm2": {"Mg": 3.63, "Nb": 3.63}, "method": "Learned potentials made this structure. NEP89 quenched the two films, and PET-MAD relaxed them, and then, with every mass set to 25 u, melted the middle of the stack at 5000 K, held it at 3200 K for 4.5 ps, cooled it to 1400 K in 9 ps and then to 100 K, and relaxed it. r²SCAN at 500 eV (PAW, Γ point, dipole correction) then relaxed it for up to 12 steps, towards 0.12 eV/Å. Atoms tagged 0 stayed where the potentials put them, and those tagged 2 moved as one body. The undoped stacks' and crystalline oxides' values were calculated beforehand in the DFT code, with the same PAW files. A threshold shift is the vacuum step of a blank, which is the same stack with a layer of HfO₂, less this stack's.", "check_against_measurements": "This method missed its check: for six elements, differences between mean shifts were 0.32 V off, where 0.25 was allowed and predicting no change gives 0.44. That supports a large change's direction, and not its size. The other quantities are unchecked. No measured shift was compared for Nb.", "limits": "There is no silicon channel, gate metal or fixed charge, and the layer was put at the interface by hand. The potentials have no explicit long-range electrostatics. PET-MAD's energies favour large dipoles more than r²SCAN's do, so it probably exaggerates differences between layers. The slab's free faces can set its gap. The melt's height is fixed by an assumed volume for each oxide, which the added thickness mostly repeats.", "note": "This is one small glass. Its step scatters from glass to glass by 0.6 to 1.2 V, depending on the layer, so only the mean of many is a prediction. A state's shares are as the DFT code divides it among the atoms, and another division would give other shares.", "zero_of_the_shifts": "The blank only adds HfO₂ to HfO₂, which should shift nothing, yet its vacuum step lies 0.26 ± 0.05 V from that of the stack with no layer, for an unknown cause. So the zero of these shifts is unsure by about that much, and those from the blank were mostly more negative than the measured ones. This layer's mean shift is negative from the blank and positive from the stack with no layer, so the calculation doesn't show which way it moves a threshold.", "threshold_shift_of_all_cells_V": {"mean": -0.062, "standard_error": 0.082, "cells": 128, "mean_from_the_stack_with_no_layer": 0.203}, "r2SCAN": {"vacuum_step_hafnia_less_silica_eV": 0.524, "slab_gap_eV": 3.366, "highest_filled_state_shares": {"Si": 0.0, "O": 0.95, "Hf": 0.04, "Nb": 0.0, "Mg": 0.0}, "lowest_empty_state_shares": {"Si": 0.01, "O": 0.3, "Hf": 0.03, "Nb": 0.66, "Mg": 0.01}, "threshold_shift_V": -0.921, "largest_force_left_eV_per_angstrom": 0.112, "dopants": {"Mg": {"effective_coordination_number": 4.8, "oxygen_bond_angstrom": 2.114, "share_of_its_oxygens_on_Si": 0.42, "share_of_its_oxygens_on_Hf": 0.63}, "Nb": {"effective_coordination_number": 4.3, "oxygen_bond_angstrom": 1.907, "share_of_its_oxygens_on_Si": 0.28, "share_of_its_oxygens_on_Hf": 0.5}}, "Si_O_Si_bridges": 38, "oxygens_on_one_Si": 20, "O_O_bonds": 0}, "structure_from_the_learned_potentials": {"cell_angstrom": [10.5, 10.5, 30.0], "elements": "Si O O Si Si Si Si O O Si Si O Si O O O O O O Si O O Si O O O O Si O Si O Si O O O O O O Si O O O Si O Si O Si Si O Si O Si Si O O Si O O O O O O O Si O Si O O O O O O O O O O Hf O O O O O O Hf Hf O Hf Hf Hf Hf O Hf O O Hf Hf Hf O O O O O O Hf Hf O O O O O O O Hf O O Hf O O O O O Hf O Hf O O O O O O O Hf O Hf O Hf Hf O O O Hf O Hf Hf O O Nb O Nb Nb O O O O O Mg O Mg O O O O Mg Nb O Mg", "tags": "1110011111001010100011011001101010001010101110000111001010011011011101011112112112111111121112112111212211211121221112212111221212211211211122111111111111111111111111", "positions_angstrom": [[9.289, 8.048, 15.948], [4.848, 4.727, 10.608], [4.037, 7.693, 11.153], [3.596, 3.694, 6.72], [5.059, 10.08, 8.54], [7.184, 6.364, 16.94], [2.868, 6.686, 11.602], [10.343, 2.091, 11.476], [5.081, 3.594, 13.113], [4.586, 9.19, 11.475], [6.963, 6.134, 8.308], [6.933, 4.547, 8.598], [9.72, 0.562, 11.223], [4.485, 0.013, 5.33], [3.458, 7.946, 21.12], [4.47, 0.942, 7.844], [3.224, 2.75, 10.713], [0.477, 1.61, 7.987], [4.698, 9.013, 7.392], [1.615, 8.083, 7.179], [3.5, 9.845, 15.904], [10.262, 5.862, 9.433], [4.222, 6.594, 6.673], [0.56, 4.605, 11.653], [7.869, 4.094, 10.833], [10.227, 4.294, 7.329], [6.672, 10.283, 8.707], [7.035, 0.022, 12.347], [1.711, 3.388, 13.665], [5.058, 1.201, 6.327], [6.38, 5.78, 12.312], [3.952, 9.093, 5.929], [10.097, 10.479, 9.801], [4.401, 7.62, 5.392], [2.312, 8.982, 5.97], [0.42, 6.954, 7.107], [10.307, 10.11, 12.35], [8.428, 6.353, 7.605], [4.407, 3.399, 9.794], [5.656, 6.439, 7.416], [2.229, 1.093, 12.655], [4.059, 3.789, 8.268], [6.038, 2.414, 13.691], [2.286, 5.99, 10.262], [7.193, 3.268, 9.502], [4.502, 2.638, 5.876], [7.608, 0.792, 7.808], [0.862, 3.185, 7.804], [8.03, 2.126, 8.679], [7.566, 5.83, 11.193], [9.564, 4.616, 14.044], [0.969, 5.075, 10.155], [9.959, 5.845, 7.846], [2.048, 3.235, 6.704], [1.168, 9.501, 14.726], [10.395, 0.1, 8.241], [7.101, 6.667, 9.863], [1.39, 3.783, 9.231], [3.802, 5.15, 6.072], [4.379, 9.91, 9.998], [8.109, 0.729, 11.316], [8.996, 0.065, 7.379], [1.629, 7.318, 12.441], [4.996, 4.938, 12.219], [0.916, 9.347, 7.98], [1.142, 2.546, 14.952], [5.79, 2.528, 9.855], [3.599, 5.634, 12.621], [6.688, 1.162, 6.492], [1.345, 6.189, 14.798], [2.917, 7.122, 7.588], [8.902, 6.301, 11.916], [4.804, 8.319, 18.758], [1.287, 3.806, 20.159], [1.632, 0.945, 20.514], [6.792, 0.31, 24.67], [7.606, 3.455, 18.937], [5.587, 6.53, 16.986], [8.722, 6.086, 23.03], [9.737, 2.094, 19.666], [2.234, 1.464, 15.416], [9.986, 4.045, 22.289], [6.757, 2.056, 20.063], [9.363, 0.507, 18.407], [9.77, 10.229, 14.227], [0.926, 7.134, 19.866], [1.676, 10.229, 16.493], [5.771, 6.701, 19.708], [0.328, 2.435, 21.421], [5.32, 5.886, 23.54], [9.837, 9.746, 19.761], [5.574, 2.406, 21.736], [9.16, 7.422, 20.843], [3.633, 9.477, 23.498], [3.104, 1.052, 19.135], [10.418, 5.963, 21.734], [7.659, 7.664, 22.324], [0.582, 3.59, 16.067], [5.973, 9.572, 16.2], [2.308, 9.696, 18.444], [6.704, 4.887, 24.514], [4.187, 7.58, 14.829], [0.424, 7.587, 22.794], [5.552, 9.928, 23.48], [2.77, 7.832, 19.277], [6.667, 8.476, 20.601], [7.466, 2.752, 22.58], [6.179, 6.23, 21.683], [3.316, 4.726, 16.595], [3.771, 5.738, 19.672], [2.044, 2.549, 22.415], [10.216, 1.765, 14.537], [2.796, 0.621, 22.242], [6.118, 7.956, 23.65], [9.537, 9.647, 16.337], [9.713, 6.587, 18.884], [9.11, 4.862, 19.641], [6.438, 0.342, 21.863], [4.678, 4.173, 22.517], [6.114, 2.768, 17.501], [3.566, 6.617, 24.042], [3.041, 4.347, 21.122], [4.147, 0.152, 20.71], [6.006, 10.244, 19.842], [8.601, 9.343, 22.941], [9.945, 0.878, 22.385], [7.856, 1.447, 15.929], [8.957, 2.473, 24.619], [3.828, 9.633, 12.823], [1.893, 5.712, 22.007], [4.513, 1.363, 23.066], [0.611, 3.184, 18.283], [9.679, 7.916, 14.353], [8.234, 1.002, 23.5], [0.713, 5.224, 17.976], [10.228, 9.352, 21.707], [8.359, 4.129, 23.715], [9.065, 2.897, 17.537], [0.577, 1.117, 17.521], [4.106, 2.783, 20.266], [2.516, 7.745, 22.798], [1.511, 9.676, 22.546], [8.784, 3.384, 15.558], [10.423, 6.278, 13.303], [4.882, 0.576, 18.245], [10.197, 7.262, 17.004], [6.245, 1.017, 16.703], [7.651, 6.875, 18.451], [4.656, 8.253, 16.406], [1.752, 2.587, 11.932], [2.596, 2.686, 18.121], [7.859, 10.152, 13.671], [2.746, 7.376, 17.193], [7.38, 0.169, 18.294], [7.8, 4.92, 16.522], [4.435, 3.94, 18.164], [6.208, 9.283, 11.717], [2.598, 8.391, 13.883], [7.779, 7.497, 15.948], [5.948, 1.21, 12.602], [6.161, 4.788, 19.141], [5.29, 1.698, 14.976], [9.088, 3.556, 12.396], [1.885, 5.77, 16.524], [7.552, 2.991, 13.843], [3.68, 0.594, 14.212]]}, "structure_after_r2SCAN": {"cell_angstrom": [10.5, 10.5, 30.0], "elements": "Si O O Si Si Si Si O O Si Si O Si O O O O O O Si O O Si O O O O Si O Si O Si O O O O O O Si O O O Si O Si O Si Si O Si O Si Si O O Si O O O O O O O Si O Si O O O O O O O O O O Hf O O O O O O Hf Hf O Hf Hf Hf Hf O Hf O O Hf Hf Hf O O O O O O Hf Hf O O O O O O O Hf O O Hf O O O O O Hf O Hf O O O O O O O Hf O Hf O Hf Hf O O O Hf O Hf Hf O O Nb O Nb Nb O O O O O Mg O Mg O O O O Mg Nb O Mg", "tags": "1110011111001010100011011001101010001010101110000111001010011011011101011112112112111111121112112111212211211121221112212111221212211211211122111111111111111111111111", "positions_angstrom": [[9.331, 7.879, 15.899], [4.896, 4.685, 10.607], [4.103, 7.604, 11.079], [3.596, 3.694, 6.72], [5.059, 10.08, 8.54], [7.267, 6.174, 16.887], [2.921, 6.631, 11.573], [10.357, 2.037, 11.471], [5.154, 3.524, 13.097], [4.622, 9.1, 11.437], [6.963, 6.134, 8.308], [6.933, 4.547, 8.598], [9.742, 0.505, 11.239], [4.485, 0.013, 5.33], [3.559, 7.804, 21.036], [4.47, 0.942, 7.844], [3.255, 2.698, 10.665], [0.477, 1.61, 7.987], [4.698, 9.013, 7.392], [1.615, 8.083, 7.179], [3.607, 9.648, 15.755], [10.277, 5.861, 9.429], [4.222, 6.594, 6.673], [0.574, 4.58, 11.643], [7.881, 4.072, 10.819], [10.227, 4.294, 7.329], [6.672, 10.283, 8.707], [7.062, -0.068, 12.303], [1.806, 3.267, 13.607], [5.058, 1.201, 6.327], [6.408, 5.745, 12.32], [3.952, 9.093, 5.929], [10.131, 10.461, 9.801], [4.401, 7.62, 5.392], [2.312, 8.982, 5.97], [0.42, 6.954, 7.107], [10.313, 10.052, 12.368], [8.428, 6.353, 7.605], [4.427, 3.376, 9.784], [5.656, 6.439, 7.416], [2.28, 0.975, 12.545], [4.059, 3.789, 8.268], [6.102, 2.32, 13.655], [2.317, 5.95, 10.236], [7.196, 3.266, 9.496], [4.502, 2.638, 5.876], [7.608, 0.792, 7.808], [0.862, 3.185, 7.804], [8.03, 2.126, 8.679], [7.585, 5.811, 11.196], [9.65, 4.511, 14.014], [0.981, 5.068, 10.155], [9.959, 5.845, 7.846], [2.048, 3.235, 6.704], [1.189, 9.392, 14.717], [10.395, 0.1, 8.241], [7.113, 6.653, 9.866], [1.39, 3.783, 9.231], [3.802, 5.15, 6.072], [4.377, 9.875, 9.987], [8.13, 0.657, 11.284], [8.996, 0.065, 7.379], [1.694, 7.266, 12.418], [5.042, 4.88, 12.224], [0.916, 9.347, 7.98], [1.263, 2.417, 14.906], [5.804, 2.498, 9.821], [3.634, 5.569, 12.596], [6.688, 1.162, 6.492], [1.43, 6.071, 14.727], [2.917, 7.122, 7.588], [8.931, 6.251, 11.906], [4.878, 8.101, 18.639], [1.415, 3.638, 20.094], [1.772, 0.79, 20.451], [6.919, 0.151, 24.606], [7.728, 3.281, 18.86], [5.67, 6.323, 16.932], [8.849, 5.927, 22.966], [9.875, 1.918, 19.586], [2.368, 1.334, 15.329], [10.113, 3.887, 22.225], [6.878, 1.88, 20.0], [9.501, 0.324, 18.326], [9.77, 10.133, 14.256], [1.037, 6.966, 19.807], [1.827, 10.11, 16.434], [5.879, 6.536, 19.644], [0.448, 2.278, 21.359], [5.447, 5.727, 23.476], [9.966, 9.582, 19.696], [5.693, 2.26, 21.685], [9.269, 7.254, 20.776], [3.76, 9.319, 23.434], [3.256, 0.9, 19.089], [10.54, 5.805, 21.68], [7.786, 7.505, 22.26], [0.746, 3.482, 16.017], [6.075, 9.408, 16.154], [2.446, 9.548, 18.365], [6.831, 4.729, 24.45], [4.302, 7.376, 14.793], [0.551, 7.428, 22.73], [5.679, 9.77, 23.416], [2.872, 7.66, 19.2], [6.766, 8.332, 20.52], [7.593, 2.594, 22.516], [6.295, 6.078, 21.61], [3.422, 4.564, 16.521], [3.889, 5.573, 19.611], [2.171, 2.39, 22.351], [10.325, 1.66, 14.519], [2.923, 0.462, 22.178], [6.245, 7.798, 23.586], [9.537, 9.464, 16.33], [9.82, 6.416, 18.826], [9.229, 4.684, 19.556], [6.565, 0.183, 21.799], [4.805, 4.014, 22.453], [6.253, 2.595, 17.426], [3.693, 6.459, 23.978], [3.156, 4.178, 21.076], [4.304, 0.018, 20.653], [6.17, 10.133, 19.804], [8.728, 9.185, 22.877], [10.072, 0.719, 22.321], [8.0, 1.262, 15.84], [9.084, 2.314, 24.555], [3.873, 9.497, 12.801], [2.02, 5.553, 21.944], [4.64, 1.205, 23.002], [0.732, 3.03, 18.228], [9.731, 7.813, 14.306], [8.361, 0.843, 23.437], [0.856, 5.07, 17.931], [10.359, 9.19, 21.655], [8.486, 3.97, 23.651], [9.195, 2.734, 17.456], [0.675, 0.971, 17.399], [4.235, 2.635, 20.19], [2.643, 7.586, 22.734], [1.638, 9.517, 22.482], [8.888, 3.222, 15.503], [10.497, 6.185, 13.276], [5.018, 0.408, 18.171], [10.244, 7.047, 16.915], [6.383, 0.841, 16.651], [7.752, 6.703, 18.385], [4.769, 8.074, 16.36], [1.79, 2.486, 11.886], [2.711, 2.499, 18.051], [7.876, 10.046, 13.622], [2.798, 7.216, 17.104], [7.516, 0.034, 18.222], [7.89, 4.731, 16.492], [4.547, 3.794, 18.116], [6.244, 9.201, 11.649], [2.667, 8.253, 13.942], [7.832, 7.297, 15.867], [5.971, 1.126, 12.55], [6.288, 4.609, 19.104], [5.393, 1.578, 14.942], [9.127, 3.527, 12.357], [1.983, 5.589, 16.445], [7.626, 2.868, 13.79], [3.793, 0.454, 14.155]]}, "run_times": ["melt and quench of 2 cells with the learned potential PET-MAD, 64 runs (166 atoms): 3,460 to 5,289 s each on 4 vCPUs (AMD EPYC).", "r²SCAN relaxation, 128 runs (166 atoms): 103 to 1,461 s each on 16 vCPUs (AMD EPYC, Intel Xeon).", "HSE06 single point, 4 runs (166 atoms): 423 to 511 s each on 16 vCPUs (AMD EPYC)."]}